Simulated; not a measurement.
{"material": "amorphous Fe₆₇Ta₂₀Co₁₃", "nominal_atomic_percent": {"Co": 13.0, "Fe": 67.0, "Ta": 20.0}, "how_its_cells_were_made": "The learned potential PET-OMat-S 1.0 cooled 4 melts of about 100 atoms (starting temperature 1800 to 2000 K) at 14 to 45 K/ps, with its pressure corrected to DFT's, to 45% of their starting temperature, and then to 300 K in a few ps. VASP, in r²SCAN at one k-point, with collinear spin from a ferromagnetic start, then relaxed each glass's atoms and volume at 0 K. So fast a quench leaves more disorder than a real glass has, and the composition may really crystallise or unmix.", "cell": "Number 2 of 4. One cell's values scatter about the glass's.", "atoms_in_the_cell": {"Co": 13, "Fe": 69, "Ta": 21}, "structure": {"method": "A learned potential's quench, relaxed in r²SCAN by VASP.", "cubic_cell_side_angstrom": 11.016, "positions_angstrom": {"Co": [[5.02, 6.12, 5.73], [1.4, 10.47, 2.63], [2.69, 9.27, 0.73], [1.6, 9.54, 4.84], [8.27, 3.95, 4.74], [10.64, 3.28, 1.75], [6.87, 4.04, 9.39], [10.73, 4.62, 8.85], [0.63, 1.92, 3.71], [9.38, 9.42, 8.32], [3.3, 7.84, 5.2], [4.18, 1.92, 5.59], [4.98, 10.53, 8.38]], "Fe": [[2.71, 0.94, 3.89], [1.31, 0.71, 6.12], [4.7, 6.87, 3.38], [4.28, 7.65, 1.08], [0.76, 5.16, 6.74], [5.9, 4.57, 3.02], [1.78, 7.73, 7.01], [7.35, 10.5, 10.3], [5.2, 1.3, 10.13], [10.4, 2.59, 5.67], [7.77, 1.88, 9.96], [3.47, 5.58, 10.29], [1.96, 3.76, 2.94], [3.7, 9.54, 3.26], [4.65, 8.29, 7.09], [1.15, 0.0, 0.16], [2.21, 5.7, 4.54], [9.39, 6.43, 3.84], [3.21, 5.45, 1.95], [9.43, 5.34, 6.26], [7.66, 0.1, 3.66], [3.19, 5.88, 7.2], [4.56, 3.94, 7.12], [0.33, 5.91, 2.25], [3.1, 10.73, 9.82], [9.75, 10.71, 10.33], [7.9, 0.36, 8.1], [0.09, 9.49, 6.68], [8.07, 1.62, 5.65], [5.86, 9.47, 2.23], [1.51, 6.24, 9.06], [3.94, 3.22, 0.79], [9.17, 4.02, 10.62], [8.57, 1.76, 1.17], [6.09, 3.05, 5.13], [0.9, 0.33, 8.72], [8.3, 8.7, 3.74], [6.58, 3.2, 0.66], [10.81, 4.41, 4.14], [9.13, 7.24, 1.58], [9.33, 2.21, 3.44], [5.15, 9.81, 10.9], [0.67, 2.59, 7.82], [10.45, 0.5, 1.82], [10.48, 6.33, 10.73], [9.02, 8.29, 10.32], [4.55, 3.59, 9.54], [6.97, 2.39, 3.06], [2.46, 9.88, 7.66], [6.15, 10.99, 6.25], [2.42, 2.04, 10.23], [8.3, 10.23, 6.0], [7.84, 5.89, 11.01], [6.91, 6.97, 6.77], [0.34, 7.01, 5.16], [10.65, 8.57, 3.48], [1.87, 7.03, 0.33], [5.3, 0.43, 3.82], [2.38, 3.99, 8.55], [6.64, 7.94, 10.93], [10.05, 0.72, 7.23], [6.27, 0.82, 1.34], [4.35, 2.61, 3.02], [4.13, 4.39, 4.56], [7.15, 6.07, 4.59], [10.63, 7.11, 7.88], [6.89, 7.15, 2.35], [1.6, 1.93, 1.5], [6.99, 4.59, 6.85]], "Ta": [[3.81, 10.43, 5.74], [2.05, 3.25, 5.62], [5.54, 5.48, 0.7], [6.16, 2.12, 7.71], [8.49, 4.61, 2.18], [5.49, 6.09, 8.61], [0.8, 8.85, 9.41], [1.33, 4.38, 0.15], [2.08, 7.71, 2.88], [3.63, 8.1, 9.4], [3.27, 1.55, 7.88], [8.49, 6.14, 8.66], [8.29, 9.78, 1.5], [6.07, 8.7, 4.86], [10.22, 10.96, 4.54], [6.86, 8.8, 8.34], [10.67, 2.05, 10.33], [0.04, 8.8, 1.06], [8.99, 7.9, 6.07], [3.72, 0.49, 1.39], [8.97, 3.15, 7.83]]}}, "density": {"method": "The volume that VASP's r²SCAN gave after the learned potential's quench.", "known_error": "Against 31 measured amorphous metals it was 3% high on average, and its root-mean-square error in a change was 9%.", "g_per_cm3": 10.5}}